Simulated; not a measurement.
{"formula": "ZnFe2O4", "space_group": "Fd-3m", "property": "the electronic and static permittivities, Born charges and optical vibrations at Γ", "method": {"name": "the dielectric response, starting from the crystal as relaxed in r²SCAN0", "program": "our DFT code", "run_in": "r²SCAN, with HSE06's ε∞", "as_run": ["A magnet's response isn't set up here in r²SCAN0, so the crystal was relaxed again in r²SCAN. Its cell is then 1.6% larger, and its gap on the k-mesh is 0.50 eV."], "in_general": "Perturbation theory gives the electronic permittivity and, except in most magnets, the Born charges. Where it can't take the ground state's functional, another stands in. Harmonic vibrations give the ions' part. Against measurements, r²SCAN's electronic permittivity was typically 5% off (HSE06's 2%), at worst 31% high or 66% low, and the top frequency 3%. Across 120 crystals, r²SCAN's static permittivity was typically 4% off below 20, and 21% above. Our DFT code gives the electrons' response and force constants. A repeat uses VASP. Our own scripts take slopes where runs give only forces or Berry phases, impose symmetry and sum rules, find the modes, and apply Gonze and Lee's formulas.", "caveats": ["Our DFT code calculated the vibrations at Γ and the Born charges in r²SCAN, from the forces and the Berry phases with atoms moved, for the relaxed crystal, in its magnetic order. Perturbation theory here doesn't take that functional with spin, so the electronic permittivity is HSE06's, on the same structure. In our tests HSE06's electronic permittivity was 5% below the measured one in MnO, and 7 to 25% below PBEsol+U's in four oxides."]}, "notes": ["A magnet's response isn't set up here in r²SCAN0, so the crystal was relaxed again in r²SCAN. Its cell is then 1.6% larger, and its gap on the k-mesh is 0.50 eV.", "Our DFT code calculated the vibrations at Γ and the Born charges in r²SCAN, from the forces and the Berry phases with atoms moved, for the relaxed crystal, in its magnetic order. Perturbation theory here doesn't take that functional with spin, so the electronic permittivity is HSE06's, on the same structure. In our tests HSE06's electronic permittivity was 5% below the measured one in MnO, and 7 to 25% below PBEsol+U's in four oxides."], "values": {"electronic_permittivity": "4.68 (in HSE06, on the structure from r²SCAN)", "static_permittivity": 19.4, "refractive_index": "2.164 (in HSE06, on the structure from r²SCAN)", "birefringence": "0 (in HSE06, on the structure from r²SCAN)", "lowest_optical_vibration_at_Γ_in_cm⁻¹": "113 (in r²SCAN)", "highest_vibration_at_Γ_without_the_longitudinal_shift_in_cm⁻¹": "663 (in r²SCAN)", "highest_vibration_at_Γ_with_the_longitudinal_shift_in_cm⁻¹": 663}, "structure": {"origin_choice": 2, "cell": {"a": 8.394}, "sites": [["Zn", "8a", 0.125, 0.125, 0.125], ["Fe", "16d", 0.5, 0.5, 0.5], ["O", "32e", 0.2603, 0.2603, 0.2603]], "relaxed_in": "r²SCAN0", "starting_structure": "a measured one from the Crystallography Open Database"}, "notes_on_the_results": {"notes": ["Electronic permittivity ε∞, with the ions held: 4.68. Well below the gap and above the vibrations, the mean gives a refractive index of 2.164.", "Born charges in e, as means over directions: Zn +2.43, Fe +3.62 (principal values +2.80, +2.80 and +5.25), O −2.42.", "Static permittivity, with the ions free and the cell held: 19.4. Of the 14.7 that the ions add to the mean, 13.1 comes from the vibration at 285 cm⁻¹ (kinetic energy 56% O and 35% Fe). The polar vibrations' mean frequency, weighted by what each adds and taken over inverse squares, is 293 cm⁻¹.", "Optical vibrations at Γ, without the longitudinal shift, in cm⁻¹: 113 (×3), 166* (×3), 176 (×3), 200 (×2), 285* (×3), 319 (×3), 341 (×2), 345* (×3), 350 (×3), 414, 452 (×3), 474 (×2), 522* (×3), 572 (×3), 640, 663. Those marked * are infrared-active. The lowest one's kinetic energy is 94% Fe, and the highest one's 100% O. With the field that a long polar wave brings, the polar vibrations reach 649 cm⁻¹ at most, so the highest frequency is still the 663 of one that isn't polar.", "For comparison, the crystal was relaxed again and calculated wholly in PBEsol, with a U of 3.5 eV on Fe. Its volume there is 0.3% larger. That gives a mean electronic permittivity of 5.87 and a static one of 17.7, with the lowest vibration at 117 cm⁻¹."]}, "run_times": {"this_calculation": ["Our DFT code, r²SCAN relaxation (14 atoms, 5×5×5 k-mesh, spin-polarised, 5 steps): 63 s on 4 vCPUs (Intel Xeon).", "Our DFT code, r²SCAN single point, 2 runs (14 atoms, spin-polarised): 29 s (7×7×7 k-mesh) and 40 s (8×8×8 k-mesh) on 4 vCPUs (Intel Xeon).", "Our DFT code, r²SCAN single point with band energies (14 atoms, 7×7×7 k-mesh, bands at 47 k-points, spin-polarised): 7 s on 16 vCPUs (AMD EPYC).", "Our DFT code, r²SCAN single point with band energies (14 atoms, 7×7×7 k-mesh, bands at 2 k-points, spin-polarised): 31 s on 4 vCPUs (Intel Xeon).", "Our DFT code, r²SCAN finite-difference Γ-point phonons with their ground state (14 atoms, 6×6×6 k-mesh, spin-polarised): 1.7 min on 16 vCPUs (Intel Xeon).", "Our DFT code, r²SCAN single point with Berry-phase polarisation (14 atoms, 7×7×7 k-mesh, spin-polarised): 1.7 min on 4 vCPUs (Intel Xeon).", "Our DFT code, r²SCAN single point with Berry-phase polarisation, 4 runs (14 atoms, 7×7×7 k-mesh, spin-polarised): 47 to 88 s each on 16 vCPUs, summing to 4.2 min.", "Our DFT code, HSE06 single point (14 atoms, 4×4×4 k-mesh, spin-polarised): 32 s on 16 vCPUs (AMD EPYC).", "Our DFT code, HSE06 DFPT permittivity and Born charges with their ground state (14 atoms, 4×4×4 k-mesh, 6×6×6 k-mesh for the field's response in a reduced basis, 2×2×2 k-mesh for the exact exchange in that response, spin-polarised): 6.2 min on 32 vCPUs (AMD EPYC).", "Our DFT code, PBEsol+U single point, 3 runs (14 atoms, spin-polarised): from 9 s (4×4×4 k-mesh) to 35 s (8×8×8 k-mesh) on 4 vCPUs (Intel Xeon), summing to 65 s.", "Our DFT code, PBEsol+U relaxation (14 atoms, 5×5×5 k-mesh, spin-polarised, 4 steps): 29 s on 4 vCPUs (Intel Xeon).", "Our DFT code, PBEsol+U single point with band energies, 2 runs (14 atoms, 7×7×7 k-mesh, spin-polarised): 21 s (bands at 2 k-points) and 40 s (bands at 47 k-points) on 4 vCPUs (Intel Xeon).", "Our DFT code, PBEsol+U DFPT Γ-point phonons, permittivity and Born charges with their ground state (14 atoms, 5×5×5 k-mesh, 6×6×6 k-mesh for the field's response in a reduced basis, spin-polarised): 1.8 min on 16 vCPUs (AMD EPYC).", "Together these used 6.0 vCPU-hours."]}}